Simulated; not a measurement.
{"formula": "Ba4Pd2Al3", "space_group": "C2/m", "property": "plasma frequency and Fermi velocity", "method": {"name": "r²SCAN", "program": "The DFT code and BoltzTraP2 26.3.1", "known_error": "In our tests on 28 metals, its plasma frequencies missed the measured ones by 13% in the median and were mostly too high, most of all in the magnets Fe and FeSn, at 1.7 and 2.6 times the measured."}, "notes": ["BoltzTraP2 interpolated the bands from 2236 irreducible k-points. The sums over the Fermi surface are at 300 K, without spin–orbit coupling. The plasma frequency is Drude's, unscreened. All electrons are taken to have one mean free path λ, which isn't calculated. Correlations that make electrons heavier are left out.", "These are the figures of the magnetic order that is given, and can change much with that order."], "caution": "The crystal's structure or ground state is in some doubt; see the notes after the results.", "values": {"plasma_frequency_eV": 2.46, "rms_fermi_velocity_1e5_m_per_s": 3.44, "resistivity_times_mean_free_path_1e-16_ohm_m2": 32.3, "lowest_plasma_frequency_eV": 1.37, "highest_plasma_frequency_eV": 3.71, "resistivity_times_mean_free_path_along_best_axis_1e-16_ohm_m2": 16.2, "resistivity_times_mean_free_path_along_worst_axis_1e-16_ohm_m2": 76.6}, "structure": {"cell": {"a": 17.742, "b": 4.178, "c": 8.069, "beta": 108.85}, "sites": [["Ba", "4i", 0.2356, 0, 0.1967], ["Ba", "4i", 0.4199, 0, 0.5983], ["Pd", "4i", 0.4219, 0, 0.0458], ["Al", "2a", 0, 0, 0], ["Al", "4i", 0.0929, 0, 0.7865]], "relaxed_in": "r²SCAN", "starting_structure": "a calculated one from the Alexandria database"}, "ground_state": {"method": "r²SCAN", "program": "dft", "energy_above_hull_meV_per_atom": 56, "magnetic_order": "antiferromagnetic"}, "notes_on_the_results": {"notes": ["The plasma frequency is 3.71 eV along b, 1.60 at 5° from the normal to the bc plane and 1.37 at 5° from c, with a root mean square of 2.46. On their own k-mesh, these sums have 0.62 states per eV and atom at the Fermi level.", "The resistivity times λ is 16.2 × 10⁻¹⁶ Ω m² along b, 55.3 at 6° from a and 76.6 at 6° from the normal to the ab plane, with a harmonic mean of 32.3.", "The remaining notes are on the crystal's structure and ground state.", "Only some starts reach its moments, and DFT often gives such a metal moments that the real one lacks, so this one's may not be real."]}, "run_times": {"this_property": ["r²SCAN single point with band energies, 14 runs (18 atoms, 216 k-points, spin-polarised): from 75 s (bands at 111 k-points) to 2.9 min (bands at 320 k-points) on 16 vCPUs (AMD EPYC), summing to 30 min.", "BoltzTraP2, band interpolation and Boltzmann transport, 5 runs (18 atoms, 24 bands): from 3 s (43 irreducible k-points) to 34 s (2,236 irreducible k-points) on 4 vCPUs (AMD EPYC), summing to 53 s.", "Together these used 8.0 vCPU-hours."]}}